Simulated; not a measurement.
{"formula": "Hg2AsCl", "space_group": "Pmma", "property": "spin–orbit splittings at the band edges", "method": {"name": "r²SCAN with spin–orbit coupling", "program": "dft", "known_error": "In our tests on 11 semiconductors with no atom heavier than tellurium, r²SCAN's split-off energies were typically 5% under the measured ones (in Carrier and Wei, arXiv:cond-mat/0403409), while its gaps are usually too narrow, and its spin splittings have had only one test against measurement (Sakano et al., arXiv:1205.3005)."}, "notes": ["The bands, and so the gap, were made self-consistent with spin–orbit coupling, with no atom moved.", "The crystal has an inversion, which with time reversal keeps every level twofold, so no band's spins are split.", "The remaining notes are on the crystal's structure and ground state.", "Without spin–orbit coupling, a narrow gap in r²SCAN+rVV10 of a compound of Sb, Te, Hg or Tl can be too wide as well as too narrow."], "values": {"r²SCAN_gap_without_the_coupling_eV": 0.55, "r²SCAN_gap_with_the_coupling_eV": 0.62, "valence_top_at": "Γ", "conduction_bottom_at": "Γ", "valence_spin_splitting_meV": 0, "valence_spin_splitting_coefficient_α_eV_Å": 0, "conduction_spin_splitting_meV": 0, "conduction_spin_splitting_coefficient_α_eV_Å": 0}, "structure": {"cell": {"a": 7.08, "b": 4.727, "c": 6.628}, "sites": [["Hg", "2a", 0, 0, 0], ["Hg", "2f", 0.25, 0.5, 0.4056], ["As", "2e", 0.25, 0, 0.268], ["Cl", "2f", 0.25, 0.5, 0.8026]], "relaxed_in": "r²SCAN+rVV10", "starting_structure": "a calculated one from the Alexandria database"}, "ground_state": {"method": "r²SCAN+rVV10", "program": "dft", "energy_above_hull_meV_per_atom": 30, "magnetic_order": "none"}, "notes_on_the_results": {"notes": ["Without the coupling, neither edge is a threefold level that lies clear of the other bands, so no split-off energy is given.", "The remaining notes are on the crystal's structure and ground state.", "The crystal's relaxation began in space group P2_1/m with 8 atoms in the primitive cell, and ended within 0.03 Å of the higher symmetry of space group Pmma."]}, "run_times": {"this_property": ["r²SCAN single point, 2 runs (8 atoms): 6 s (48 k-points) and 21 s (200 k-points) on 4 vCPUs.", "r²SCAN single point with band energies, 2 runs (8 atoms, 112 k-points): 7 s (bands at 5 k-points) and 32 s (bands at 174 k-points) on 4 vCPUs (Intel Xeon 6975P-C).", "r²SCAN+SOC single point with band energies (8 atoms, 72 k-points, with a search for the band edges over many further k-points): 17 s on 16 vCPUs (Intel Xeon).", "Together these used 8.9 vCPU-minutes."]}}